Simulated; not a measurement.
{"formula": "Li2SnS3", "space_group": "C2/c", "property": "electric field gradients and quadrupole couplings", "method": {"name": "r²SCAN", "program": "dft", "known_error": "In our tests on 74 crystals, 83 quadrupole couplings of various elements lay typically 10% from the measured ones, and within 25% four times in five, though small ones can be far off."}, "notes": ["The gradients are for atoms at rest. Vzz is the tensor's principal value of largest size. A coupling is the size of eQVzz/h, for the isotope's tabulated quadrupole moment Q (Stone, IAEA, INDC(NDS)-0833, 2021). A site's number counts its element's sites in the structure's order.", "Spin–orbit coupling is left out, which can move the gradients at and beside Sn. In our tests it moved some heavy elements' by next to nothing, and Bi's in Bi₂Se₃ by over half.", "The remaining notes are on the crystal's structure and ground state.", "The crystal lies 8 meV per atom above another structure of this formula, one built by analogy with a form of Li₂SnSe₃, in space group Cc.", "A real form can lie above another if it is made at high pressure or temperature. DFT can also misrank two forms, as r²SCAN puts rutile above anatase, and hcp Co above bcc.", "The gap in r²SCAN is typically 20 to 30% too narrow, by our tests."], "structure": {"cell": {"a": 6.42, "b": 11.128, "c": 12.447, "beta": 99.88}, "sites": [["Li", "4c", 0.25, 0.25, 0], ["Li", "4e", 0, 0.5827, 0.25], ["Li", "8f", 0.2432, 0.0852, 0.5], ["Sn", "4e", 0, 0.2501, 0.25], ["Sn", "4e", 0, 0.9165, 0.25], ["S", "8f", 0.1119, 0.0828, 0.1306], ["S", "8f", 0.1346, 0.4079, 0.1287], ["S", "8f", 0.1351, 0.2424, 0.6305]], "relaxed_in": "r²SCAN", "starting_structure": "a measured one from the Crystallography Open Database"}, "values": {"sites": {"Li1": {"Vzz_1e21_V_per_m2": -0.132, "asymmetry": 0.04, "Vzz_axis": "towards a neighbouring S", "isotope": "7Li", "quadrupole_coupling_size_MHz": 0.128, "highest_NQR_line_MHz": 0.064}, "Li2": {"Vzz_1e21_V_per_m2": -0.011, "asymmetry": 0.51, "Vzz_axis": "at 40° to its shortest bond (to S)", "isotope": "7Li", "quadrupole_coupling_size_MHz": 0.01, "highest_NQR_line_MHz": 0.005}, "Li3": {"Vzz_1e21_V_per_m2": 0.064, "asymmetry": 0.26, "Vzz_axis": "towards a neighbouring S", "isotope": "7Li", "quadrupole_coupling_size_MHz": 0.062, "highest_NQR_line_MHz": 0.031}, "Sn1": {"Vzz_1e21_V_per_m2": -0.68, "asymmetry": 0.47}, "Sn2": {"Vzz_1e21_V_per_m2": 0.61, "asymmetry": 0.5}, "S1": {"Vzz_1e21_V_per_m2": -9.68, "asymmetry": 0.48, "isotope": "33S", "quadrupole_coupling_size_MHz": 16.2, "highest_NQR_line_MHz": 8.42}, "S2": {"Vzz_1e21_V_per_m2": -9.6, "asymmetry": 0.45, "isotope": "33S", "quadrupole_coupling_size_MHz": 16.1, "highest_NQR_line_MHz": 8.32}, "S3": {"Vzz_1e21_V_per_m2": -9.8, "asymmetry": 0.45, "isotope": "33S", "quadrupole_coupling_size_MHz": 16.5, "highest_NQR_line_MHz": 8.5}}}, "ground_state": {"method": "r²SCAN", "program": "dft", "energy_above_hull_meV_per_atom": 8, "magnetic_order": "none"}, "run_times": {"this_property": ["r²SCAN single point with electric field gradients (24 atoms, 105 k-points): 10 s on 16 vCPUs (AMD EPYC)."]}}